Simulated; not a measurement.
{"formula": "VNiGe", "space_group": "Pnma", "property": "plasma frequency and Fermi velocity", "method": {"name": "r²SCAN", "program": "The DFT code and BoltzTraP2 26.3.1", "known_error": "In our tests on 28 metals, its plasma frequencies missed the measured ones by 13% in the median and were mostly too high, most of all in the magnets Fe and FeSn, at 1.7 and 2.6 times the measured."}, "notes": ["BoltzTraP2 interpolated the bands from 570 irreducible k-points. The sums over the Fermi surface are at 300 K, without spin–orbit coupling. The plasma frequency is Drude's, unscreened. All electrons are taken to have one mean free path λ, which isn't calculated. Correlations that make electrons heavier are left out.", "These are the figures of the magnetic order that is given, and can change much with that order.", "The remaining notes are on the crystal's structure and ground state.", "r²SCAN can give a metal moments that are too large, or that the real one lacks, and can choose the wrong order.", "r²SCAN's large moments on V made several metals' volumes over 5% too large in our tests."], "caution": "Some of these results are doubtful; see the notes after them.", "structure": {"cell": {"a": 5.991, "b": 3.77, "c": 6.994}, "sites": [["V", "4c", 0.026, 0.25, 0.1858], ["Ni", "4c", 0.1452, 0.25, 0.5587], ["Ge", "4c", 0.2587, 0.25, 0.8778]], "relaxed_in": "r²SCAN", "starting_structure": "a calculated one from the Materials Project"}, "values": {"plasma_frequency_eV": 0.64, "rms_fermi_velocity_1e5_m_per_s": 1.39, "resistivity_times_mean_free_path_1e-16_ohm_m2": 193, "lowest_plasma_frequency_eV": 0.55, "highest_plasma_frequency_eV": 0.7, "resistivity_times_mean_free_path_along_best_axis_1e-16_ohm_m2": 174, "resistivity_times_mean_free_path_along_worst_axis_1e-16_ohm_m2": 222}, "ground_state": {"method": "r²SCAN", "program": "dft", "energy_above_hull_meV_per_atom": 0, "magnetic_order": "antiferromagnetic"}, "notes_on_the_results": {"notes": ["The plasma frequency is 0.70 eV along b, 0.64 along c and 0.55 along a, with a root mean square of 0.64.", "The resistivity times λ is 174 × 10⁻¹⁶ Ω m² along b, 189 along c and 222 along a, with a harmonic mean of 193.", "In this method it has few carriers, whose number rests on a slight overlap of the bands, so these figures are only rough."]}, "run_times": {"this_property": ["r²SCAN single point with band energies, 5 runs (12 atoms, 540 k-points, spin-polarised): from 98 s (bands at 90 k-points) to 2.8 min (bands at 570 k-points) on 16 vCPUs (AMD EPYC), summing to 10 min.", "BoltzTraP2, band interpolation and Boltzmann transport, 3 runs (12 atoms, 16 bands): from 5 s (90 irreducible k-points) to 6 s (570 irreducible k-points) on 4 vCPUs (AMD EPYC), summing to 16 s.", "Together these used 2.7 vCPU-hours."]}}